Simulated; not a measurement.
{"formula": "Sc6PS5", "space_group": "C2/m", "property": "orbital make-up of the electronic states", "method": {"name": "r²SCAN, with Löwdin's projections of the states", "program": "our DFT code", "known_error": "In our tests on 61 crystals, our DFT code and VASP agreed within 0.05 eV on a centre and 1 point on a share nine times in ten, but another choice of orbitals often changes a share by 10 to 60% of itself, and typically moves a centre by 0.1 eV, or by 0.3 for an early metal's d and 0.7 for a metal's p."}, "notes": ["Our DFT code projects the states on free atoms' orbitals, made orthogonal by Löwdin's method, and our own script averages over energy, so counts and shares are approximate.", "A shell's centre is the mean energy of the middle 80% of its filled states, over all its element's atoms, and its marks are the means around their 10% and 90% points. Its count includes its share of the bonds, so a formally empty shell has one too.", "Energies are from the Fermi level, and states are counted down to −17 eV. A shell may have gaps between its marks, so its centre is a mean and needn't be a level. Weight in a distant band can pull a mark far out, and the centre too.", "Densities of states are of both spins, and are converged to about 5%, except beside narrow peaks and in dips. Those at the Fermi level are averaged over about 0.1 eV, so beside a steep edge they take in its tail.", "The rest of the states lies in shells that aren't named, such as most elements' outer s, or in no orbital, as between the atoms. Most metals' empty p shells aren't projected on, so their neighbours' counts and shares take in part of that weight.", "The d shell of Sc is wide enough to take in part of the neighbours' states, so its weight in the filled states and at the Fermi level can be too high."], "structure": {"cell": {"a": 6.404, "b": 11.103, "c": 6.416, "beta": 109.43}, "sites": [["Sc", "4i", 0.2436, 0, 0.7587], ["Sc", "8j", 0.2429, 0.162, 0.2432], ["P", "2a", 0, 0, 0], ["S", "2d", 0, 0.5, 0.5], ["S", "4g", 0, 0.3333, 0], ["S", "4h", 0, 0.1686, 0.5]], "relaxed_in": "r²SCAN", "starting_structure": "a calculated one from the Alexandria database"}, "values": {"filled_shells": {"Sc 3d": {"electrons_per_atom": 1.9, "centre_eV": -3.6, "lower_mark_eV": null, "upper_mark_eV": -0.3}, "P 3p": {"electrons_per_atom": 4.0, "centre_eV": -3.87, "lower_mark_eV": -5.9, "upper_mark_eV": -3.3}, "S 3p": {"electrons_per_atom": 4.8, "centre_eV": -5.5, "lower_mark_eV": -6.8, "upper_mark_eV": -4.3}}, "states_at_the_fermi_level_per_eV_per_atom": 0.44, "mean_states_per_eV_per_atom_in_ranges_from_the_fermi_level": {"−1.5 to 0 eV": 0.26, "−0.3 to 0 eV": 0.42, "0 to 0.3 eV": 0.44, "0 to 1.5 eV": 0.86}, "shares_at_the_fermi_level_percent": {"Sc 3d": 86, "S 3p": 6, "P 3p": 1, "the rest": 7}, "states_at_the_fermi_level_per_eV_per_atom_of_its_element": {"Sc 3d": 0.76, "P 3p": 0.048, "S 3p": 0.059}}, "ground_state": {"method": "r²SCAN", "program": "our DFT code", "energy_above_hull_meV_per_atom": 1, "magnetic_order": "none"}, "notes_on_the_results": {"notes": ["Part of Sc 3d lies far down, among the s bands, which pull its lower mark down to −9.6 eV, so that isn't given as a value.", "Within 1.5 eV of the Fermi level the density of states, per eV and atom and averaged over about 0.1 eV, is highest (1.45) at the upper end of that range. Within 1.5 eV of the Fermi level it is lowest (0.097) at the lower end of that range."]}, "run_times": {"this_property": ["Our DFT code, r²SCAN single point with density of states (12 atoms, 294 k-points, 1,859-point k-mesh for the density of states): 44 s on 16 vCPUs (AMD EPYC)."]}}